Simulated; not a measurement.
{"title": "Further dissociation, on bare cubic TaN(100), distorted: first TiCl₄ dissociates at its bond to Cl; and in this step the fragment gives Cl to the face", "sort": "further dissociation", "process": "Steps of this sort occur in chemical vapour and atomic layer deposition. These molecules and this surface are one of many combinations that were calculated for comparison, and need not be a working process.", "equation": "TiCl₃* → TiCl₂* + Cl*", "notation": "A star marks what is bound to the surface.", "surface": "bare cubic TaN(100), distorted, carrying the product of TiCl₄ → TiCl₃* + Cl*. Its Ti atom is bonded to one N of the face's own", "molecules": ["TiCl₄, titanium tetrachloride"], "series": [{"series": "on several surfaces: first TiCl₄ dissociates at its bond to Cl; and in this step the fragment gives Cl to the face", "what_changes": "the surface", "here": "bare cubic TaN(100), distorted"}, {"series": "on bare cubic TaN(100), distorted: first MCl₄ dissociates at its bond to Cl; and in this step the fragment gives Cl to the face", "what_changes": "the central atom M", "here": "Ti"}, {"series": "on bare cubic TaN(100), distorted: first TiL₄ dissociates at its bond to L; and in this step the fragment gives L to the face", "what_changes": "the ligand L", "here": "Cl"}, {"series": "on bare cubic TaN(100), distorted: TiCl₄ loses one Cl after another, the first as it arrives from the gas", "what_changes": "the number of ligands already lost", "here": 1}], "method": {"slab": "The slab was cut from the bulk crystal, with 3 atomic layers. The lowest is held at the bulk's places. The best arrangements from annealing with the learned potential PET-MAD-S were at most 0.01 eV lower in DFT. The cell has r²SCAN+rVV10's own lattice constants. Real cubic TaN has vacancies. This perfect, thin slab distorts, which lifts one top N in four and lowers the energy by about 0.17 eV for each top Ta. That pattern is this cell's, not a measured one, and an adsorbate can change it. For this record DFT relaxed all but the 32 held atoms of the slab's 101 (Ta₄₈TiN₄₈Cl₄), in a periodic cell of 12.41 by 12.41 Å at 90° (1.54 nm²) that is 20 Å high.", "dft": "Plane-wave PAW DFT in our DFT code, with a cutoff of 510 eV (around which the plane waves fade out), a 3×3 mesh of k-points centred on Γ, Gaussian smearing of 0.2 eV and a dipole correction. Structures were converged on r²SCAN+rVV10's own forces, to 0.03 eV/Å unless a doubt says otherwise, by our optimiser, in which a learned potential only chooses the next point. Each energy is then a single point with a search for lower electronic states, magnetic ones included. The values in rev-vdW-DF2 and RPBE are such single points on r²SCAN+rVV10's structures, and not those methods' own minima or saddles. RPBE has no dispersion term, so can put a state that dispersion binds, as it does a large adsorbed molecule, far too high.", "search": "Paths were searched with the potential PET-MAD (PET-MAD-S 1.6, learned from r²SCAN without spin), with D3(BJ) added. From 9 choices of reacting atoms it relaxed 254 poses with the bonds half made, tried to climb from 35 of them to saddles, and drove the bonds from 20 other starts, and found 21 paths, repeats included. The choices were of these sorts: towards a Ta atom bonded to one Cl and five N; towards a Ta atom bonded to five N. A second learned potential made 147 further searches for saddles. The path that is given began as the second potential's proposal. 7 of the lowest paths were then tried in DFT. The record gives one that runs downhill from the gas if there is one, and otherwise the lowest, preferring those without side reactions. Each saddle has a negative curvature in DFT, and was followed down on both sides. A lower path, or another reaction altogether, may exist.", "zero_point_terms": "They are harmonic, from the vibrations of 12 atoms at and around the reacting bonds, with all the others held. Each is for r²SCAN+rVV10's own states, and needn't suit a method whose value is between others.", "warnings": "The optimiser's points go through the program's interface for dynamics, which can warn of a trajectory's energy whenever the search jumps to an unrelated structure. A real change of electronic state at a given structure shows against its single point, and is then listed as a doubt."}, "known_errors": ["This sort of step hasn't been checked against measurements. Where 17 of our saddles' energies from the gas were set against experiments, mostly for small molecules on silicon and metals, r²SCAN+rVV10 was off by 0.38 eV on average (70% of their mean size), and too low in 16. On the same structures the error was 0.30 eV (55%) in rev-vdW-DF2, 0.28 eV (51%) in RPBE.", "In 97 random steps of this kind, searched with one potential, a second search with twice the tries found a path more than 0.1 eV lower, or one with no barrier, in 16, where barriers averaged 0.9 eV. Three slower ones hadn't ended, and neither search can find a mechanism that wasn't among its routes.", "On our structures, mostly of non-metals, VASP's single points repeated 133 of r²SCAN+rVV10's barriers to 0.008 eV on average (1% of their mean size), and 159 reaction energies to 0.012 eV (1%). A finer k-mesh moved such values by under 0.01 eV on average (under 1%), and by 0.17 eV at most.", "This face's energies depend on the slab's thickness. Molecules and reactions weren't tested so. ", "Energies are electronic ones, extrapolated to no smearing, with no zero-point, thermal or entropy terms and no spin–orbit coupling. They hold for this slab and coverage, and the slab's size wasn't varied for this case."], "doubts": ["Some of these results are doubtful; see the notes after them."], "reacting_bonds": {"site_and_mechanism": "towards a Ta atom bonded to five N", "bonds_to_break": ["Ti97–Cl101"], "pairs_that_the_search_drew_together": ["Cl101–Ta70"]}, "outcome": "One saddle was found on the path.", "values": [{"quantity": "barrier", "definition": "The energy of the saddle less that of the surface before the step.", "eV": {"r²SCAN+rVV10": 0.5, "rev-vdW-DF2": 0.47, "RPBE": 0.48}, "agreement": "The slab's 2 methods with dispersion span 0.03 eV, or 6% of r²SCAN+rVV10's value.", "zero_point_term_to_add_eV": {"r²SCAN+rVV10": 0.0}}, {"quantity": "reverse barrier", "definition": "The energy of the saddle less that of the path's end.", "eV": {"r²SCAN+rVV10": 0.02, "rev-vdW-DF2": 0.03, "RPBE": 0.02}, "agreement": "The slab's 2 methods with dispersion span 0.01 eV.", "zero_point_term_to_add_eV": {"r²SCAN+rVV10": -0.01}}, {"quantity": "reaction energy", "definition": "The energy of the path's end less that of the surface before the step. It's negative where the step releases energy. The product is the minimum in which this path ends, and may not be the lowest.", "eV": {"r²SCAN+rVV10": 0.49, "rev-vdW-DF2": 0.45, "RPBE": 0.46}, "agreement": "The slab's 2 methods with dispersion agree on the sign, and span 0.04 eV, or 8% of r²SCAN+rVV10's value. RPBE, without dispersion, has the same sign as r²SCAN+rVV10.", "zero_point_term_to_add_eV": {"r²SCAN+rVV10": 0.0}}, {"quantity": "reaction energy to the lowest product found", "definition": "The same equation's energy, to the lowest product of a separate search over sites and conformers, which a learned potential proposed and DFT relaxed. No path to that product was calculated. This case's series take this value. Its route or site, before it relaxed: towards a Ta atom bonded to one Cl and five N. In it Ti97 is bonded to N88, Cl98 and Cl101; Cl100 is bonded to Ta77.", "eV": {"r²SCAN+rVV10": 0.29, "rev-vdW-DF2": 0.28, "RPBE": 0.28}, "agreement": "The slab's 2 methods with dispersion agree on the sign, and span 0.01 eV, or 3% of r²SCAN+rVV10's value. RPBE, without dispersion, has the same sign as r²SCAN+rVV10."}], "rate_constants": {"about": "log₁₀ of rates in s⁻¹ over one saddle at one site, by harmonic transition-state theory. Each takes its method's energies, and r²SCAN+rVV10's quantum vibrations of the atoms that the zero-point terms cover, with those under 50 cm⁻¹ raised to that. The spread is that of the methods with dispersion. It isn't the whole error, since tunnelling, other paths, anharmonic motion and the other atoms' entropy are left out. None is given where a barrier is too low for the theory, or from a molecule that the method binds by under 3kT. They haven't been checked against measurements, and aren't rates of growth or etching.", "tables": [{"of": "From the surface before the step over the saddle.", "rates": [{"celsius": 100, "log10_per_second": {"r²SCAN+rVV10": 5.8, "rev-vdW-DF2": 6.2, "RPBE": 6.1}, "spread_in_decades": 0.4}, {"celsius": 200, "log10_per_second": {"r²SCAN+rVV10": 7.2, "rev-vdW-DF2": 7.6, "RPBE": 7.5}, "spread_in_decades": 0.4}, {"celsius": 300, "log10_per_second": {"r²SCAN+rVV10": 8.2, "rev-vdW-DF2": 8.4, "RPBE": 8.4}, "spread_in_decades": 0.2}, {"celsius": 400, "log10_per_second": {"r²SCAN+rVV10": 8.8, "rev-vdW-DF2": 9.1, "RPBE": 9.0}, "spread_in_decades": 0.3}]}]}, "notes": ["rev-vdW-DF2's values are less sure, since the program warned of the surface before the step, the saddle and the path's end (density in vacuum).", "In rev-vdW-DF2 the atoms' moments differ much from r²SCAN+rVV10's in the surface before the step, the saddle and the path's end.", "RPBE's values are less sure, since the program warned of the surface before the step, the saddle and the path's end (density in vacuum).", "In RPBE the atoms' moments differ much from r²SCAN+rVV10's in the surface before the step."], "states": {"about": "All of these are r²SCAN+rVV10's, unless a key names another method. An atom's number is its place in the cell, and a bonded neighbour is any atom within about 1.3 times the sum of the covalent radii, which at a saddle can be a mere contact. Energies count from the surface before the step, with any arriving gas far away. An imaginary wavenumber is from DFT's curvature along a direction that the optimiser's model gave, so its size is a lower limit. Atoms' moments are Hirshfeld's. A d band's centre is taken from 10 eV below the Fermi level to 5 eV above. The dipole is the whole cell's, and is positive where its positive end is on top.", "in_order": [{"state": "the surface before the step", "is": "a minimum", "energy_eV": 0.0, "lengths_Å": {"Ti97–Cl101": 2.6, "Cl101–Ta70": 3.95}, "bonded_neighbours_Å": {"Ta70": "N54 2.10, N86 2.10, N85 2.21, N81 2.24, N82 2.27", "Ti97": "N88 1.95, Cl100 2.36, Cl98 2.40, Cl101 2.60", "Cl101": "Ta69 2.50, Ti97 2.60"}, "bader_charges_e": {"Ta70": 1.92, "Ti97": 1.48, "Cl101": -0.7}, "moments_muB": {"cell": -0.14, "Ta70": 0.03, "Ti97": -0.04, "Cl101": 0.0}, "work_function_eV": 4.05, "d_band_centres_from_the_fermi_level_eV": {"Ta70": -0.18, "Ti97": 0.4}, "dipole_e_Å": -0.28}, {"state": "the path's start", "is": "a minimum", "energy_eV": 0.0, "lengths_Å": {"Ti97–Cl101": 2.6, "Cl101–Ta70": 3.95}}, {"state": "the saddle", "is": "a saddle", "energy_eV": 0.5, "lengths_Å": {"Ti97–Cl101": 3.62, "Cl101–Ta70": 2.85}, "imaginary_wavenumber_per_cm": 71, "bonded_neighbours_Å": {"Ta70": "N86 2.15, N54 2.19, N85 2.20, N81 2.23, N82 2.36, Cl101 2.85", "Ti97": "N88 1.90, Cl100 2.34, Cl98 2.37", "Cl101": "Ta69 2.55, Ta70 2.85"}, "bader_charges_e": {"Ta70": 1.89, "Ti97": 1.35, "Cl101": -0.7}, "moments_muB": {"cell": -0.11, "Ta70": 0.02, "Ti97": -0.04, "Cl101": 0.0}, "work_function_eV": 4.04, "dipole_e_Å": -0.26}, {"state": "the path's end", "is": "a minimum", "energy_eV": 0.49, "lengths_Å": {"Ti97–Cl101": 3.93, "Cl101–Ta70": 2.59}, "bonded_neighbours_Å": {"Ta70": "N86 2.14, N54 2.22, N85 2.23, N81 2.26, N82 2.34, Cl101 2.59", "Ti97": "N88 1.90, Cl100 2.33, Cl98 2.36", "Cl101": "Ta70 2.59, Ta69 2.68"}, "bader_charges_e": {"Ta70": 1.91, "Ti97": 1.32, "Cl101": -0.68}, "moments_muB": {"cell": -0.11, "Ta70": 0.01, "Ti97": -0.04, "Cl101": 0.0}, "work_function_eV": 4.03, "dipole_e_Å": -0.25}]}, "structures": {"about": "Positions in Å of the reacting groups and the atoms that hold them, with the vacuum along +z. The slab is periodic in its plane, so two bonded atoms may be printed a cell apart. The minima and saddles are r²SCAN+rVV10's.", "the path's start": "N54 7.71 7.96 8.11; Ta69 7.71 4.80 10.27; Ta70 7.83 7.78 10.20; N81 6.17 6.28 10.41; N82 6.15 9.31 10.36; N85 9.38 6.24 10.50; N86 9.22 9.28 10.68; N88 9.11 3.14 10.44; Ti97 9.48 3.00 12.35; Cl98 7.83 1.32 12.82; Cl100 11.13 4.60 12.88; Cl101 7.64 4.79 12.77", "the saddle": "N54 7.74 7.95 8.15; Ta69 7.77 4.91 10.33; Ta70 7.84 7.64 10.31; N81 6.09 6.24 10.24; N82 6.16 9.30 10.39; N85 9.52 6.22 10.47; N86 9.20 9.26 10.62; N88 9.14 3.16 10.48; Ti97 9.54 2.92 12.32; Cl98 7.76 1.46 12.85; Cl100 11.12 4.56 12.87; Cl101 7.65 5.99 12.64", "the path's end": "N54 7.74 7.95 8.14; Ta69 7.79 4.95 10.35; Ta70 7.83 7.66 10.34; N81 6.09 6.22 10.23; N82 6.17 9.30 10.40; N85 9.53 6.22 10.47; N86 9.21 9.27 10.62; N88 9.13 3.16 10.45; Ti97 9.51 2.94 12.30; Cl98 7.74 1.47 12.85; Cl100 11.10 4.56 12.88; Cl101 7.65 6.39 12.60"}, "notes_on_the_results": {"doubts": ["The program warned of the electronic state or energy of the lowest product (changed order, unconfirmed state).", "The program warned of the lowest product in rev-vdW-DF2 (density in vacuum).", "The program warned of the lowest product in RPBE (density in vacuum)."]}, "run_times": ["search for the lowest product with the learned potential PET-MAD and D3(BJ), 2 runs (101 atoms): 282 to 415 s each on 16 vCPUs (AMD EPYC, Intel Xeon).", "first guesses at the step's saddles with the learned potential PET-MAD and D3(BJ), 2 runs (101 atoms): 303 to 327 s each on 16 vCPUs (AMD EPYC).", "relaxations with a learned potential, and not DFT, 2 runs (101 atoms): 20 to 57 s each on one shared H100.", "checks of the proposed structures with the learned potential PET-MAD and D3(BJ), 3 runs (101 atoms): 32 to 102 s each on 8 vCPUs (AMD EPYC, Intel Xeon).", "r²SCAN+rVV10 relaxation in our DFT code, with the learned potential PET-MAD choosing the steps (96 atoms): 657 s on 16 vCPUs (AMD EPYC).", "r²SCAN+rVV10 single point in our DFT code, with a search for lower electronic states (96 atoms): 8,060 s on 16 vCPUs (AMD EPYC).", "r²SCAN+rVV10 relaxation of a molecule in our DFT code, with the learned potential PET-MAD choosing the steps (5 atoms): 15 s on 8 vCPUs (AMD EPYC).", "r²SCAN+rVV10 single point of a molecule in our DFT code, with a search for lower electronic states (5 atoms): 28 s on 8 vCPUs (AMD EPYC).", "r²SCAN+rVV10 relaxation in our DFT code, with the learned potential PET-MAD choosing the steps, 6 runs (101 atoms): 1,562 to 10,251 s each on 32 vCPUs (AMD EPYC, Intel Xeon).", "r²SCAN+rVV10 single point in our DFT code, with a search for lower electronic states, 9 runs (101 atoms): 1,141 to 3,739 s each on 32 vCPUs (AMD EPYC, Intel Xeon).", "search for the step's paths with the learned potential PET-MAD and D3(BJ) (101 atoms): 3,378 s on 16 vCPUs (AMD EPYC).", "searches for saddles and their ends with a learned potential, and not DFT, 3 runs (101 atoms): 22 to 159 s each on one shared H100.", "turning groups about their bonds, with no energies: 2 s on 4 vCPUs (AMD EPYC).", "r²SCAN+rVV10 search for saddles and their ends in our DFT code, with the learned potential PET-MAD choosing the steps (101 atoms): 33,495 s on 32 vCPUs (AMD EPYC).", "rev-vdW-DF2 single point in our DFT code, with a search for lower electronic states, 2 runs (101 atoms): 605 to 705 s each on 32 vCPUs (AMD EPYC 9755, Intel Xeon 6975P-C).", "RPBE single point in our DFT code, with a search for lower electronic states, 2 runs (101 atoms): 816 to 1,416 s each on 32 vCPUs (AMD EPYC).", "rev-vdW-DF2 single points on 2 structures in our DFT code, with a search for lower electronic states (101 atoms): 946 s on 32 vCPUs (AMD EPYC).", "RPBE single points on 2 structures in our DFT code, with a search for lower electronic states (101 atoms): 2,751 s on 32 vCPUs (Intel Xeon).", "r²SCAN+rVV10 force constants by finite differences in our DFT code, 3 runs (101 atoms): 8,259 to 9,323 s each on 32 vCPUs (Intel Xeon, Intel Xeon 6975P-C)."]}